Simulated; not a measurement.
{"formula": "LaPdAuSn2", "space_group": "P2_1/m", "property": "relaxed structure and formation energy", "method": {"name": "r²SCAN", "program": "dft", "known_error": "On alloys and other crystals with few anions or none in our tests, it missed measured formation enthalpies by 0.05 eV per atom and volumes by 1.5% on average. Its competing phases and elements may have used any of our builds. Put on one zero, their energies agreed within 0.13 meV per atom in nine of ten, but about one magnetic run in fifty ended in another state."}, "notes": ["A learned potential took the relaxation's first steps, and DFT finished it. No distortion of lower symmetry was looked for, except any that an order of spins or orbitals brings, so the crystal may be unstable against one.", "The values with spin–orbit coupling rest on a further run, with no atom moved. All the others leave it out.", "The hull is built from a list of measured and predicted phases of these elements, in the same method. Most of those were relaxed by a learned potential and then loosely by DFT, which in a few left the potential's cell as it was.", "In our tests the cohesive energies of 22 transition metals missed by 0.4 eV per atom on average, and a compound carries its elements' errors in proportion.", "The states at the Fermi level are averaged over about 0.1 eV.", "A label such as Sn1 counts that element's sites, in the structure's order.", "The formation energy is relative to double hcp La, fcc Pd (ferromagnetic in r²SCAN, unlike the real metal; the moments lower that metal by about 10 meV per Pd atom), fcc Au and grey Sn.", "Our list of phases has no other structure of this formula, so none was compared.", "r²SCAN puts grey tin, the reference for Sn, about 0.1 eV per atom too far below white tin, the metal (against the real difference in Mehl et al., arXiv:2010.07168). So a metal's formation energy can be about 0.1 eV too high for each Sn atom, as our fit to measured intermetallics also finds, with a wide scatter. That changes its energy above the hull only where elemental Sn is a competing phase."], "structure": {"cell": {"a": 4.662, "b": 4.652, "c": 10.811, "beta": 90.6}, "sites": [["La", "2e", 0.2418, 0.25, 0.2464], ["Pd", "2e", 0.2505, 0.25, 0.6219], ["Au", "2e", 0.7748, 0.25, 0.0004], ["Sn", "2e", 0.2724, 0.25, 0.8615], ["Sn", "2e", 0.7483, 0.25, 0.5002]], "relaxed_in": "r²SCAN", "before_relaxation": {"source": "a calculated one from the Open Quantum Materials Database", "space_group": "P2_1/m", "cell": {"a": 4.678, "b": 4.666, "c": 10.879, "beta": 90.59}, "sites": [["La", "2e", 0.2422, 0.25, 0.246], ["Pd", "2e", 0.2509, 0.25, 0.6225], ["Au", "2e", 0.7734, 0.25, 0.0002], ["Sn", "2e", 0.2715, 0.25, 0.8607], ["Sn", "2e", 0.7486, 0.25, 0.5003]]}}, "values": {"formation_energy_eV_per_atom": -0.792, "energy_above_hull_meV_per_atom": 0, "cohesive_energy_eV_per_atom": 4.39, "band_gap_eV": 0.0, "states_at_fermi_level_per_eV_per_atom": 0.37, "unenhanced_sommerfeld_coefficient_mJ_per_K2_per_mol_of_atoms": 0.87, "density_g_per_cm3": 9.63, "volume_Å3_per_atom": 23.45, "magnetic_order": "none", "formation_energy_with_spin_orbit_eV_per_atom": -0.795, "band_gap_with_spin_orbit_eV": 0.0, "states_at_fermi_level_with_spin_orbit_per_eV_per_atom": 0.37, "dimensions_of_bonding": 3, "is_polar": false, "nearest_neighbours_Å": {"Pd–Sn": 2.59, "Au–Sn": 2.77, "La–Au": 3.42}, "neighbours": {"La": "4 Au (1 at 3.42, 2 at 3.54 and 1 at 3.66 Å), 8 Sn at 3.46 to 3.60 Å and 4 Pd (2 at 3.57 and 2 at 3.60 Å) [1 more Sn at 4.16 Å]", "Pd": "5 Sn (1 at 2.59, 3 at 2.67 and 1 at 2.68 Å) and 4 La (2 at 3.57 and 2 at 3.60 Å)", "Au": "4 Sn (3 at 2.77 and 1 at 2.78 Å), 4 Au (2 at 3.13 and 2 at 3.46 Å) and 4 La (1 at 3.42, 2 at 3.54 and 1 at 3.66 Å)", "Sn1": "1 Pd at 2.59 Å, 4 Au (3 at 2.77 and 1 at 2.78 Å) and 4 La (2 at 3.46 and 2 at 3.53 Å) [1 more La at 4.16 Å]", "Sn2": "4 Pd (3 at 2.67 and 1 at 2.68 Å), 4 Sn (2 at 3.28 and 2 at 3.30 Å) and 4 La (2 at 3.59 and 2 at 3.60 Å)"}, "lowest_mixture_of_other_formulas": [{"formula": "La2Pd3AuSn4", "space_group": "P-4m2", "share_of_atoms": 0.667, "formation_energy_eV_per_atom": -0.827, "structure_is_from": "Alexandria"}, {"formula": "LaAu2Sn2", "space_group": "P2_1/m", "share_of_atoms": 0.333, "formation_energy_eV_per_atom": -0.669, "structure_is_from": "our own calculations"}], "energy_above_that_mixture_meV_per_atom": -18}, "notes_on_the_results": {"notes": ["The relaxed crystal is itself among the listed phases, one from OQMD.", "No lower state came from starting with parallel or opposed spins."]}, "run_times": {"relaxation_and_ground_state": ["The learned potential PET-MAD, first guess at the structure, which DFT may not use (10 atoms): 23 s on 4 vCPUs (Intel Xeon).", "r²SCAN single point, 3 runs (10 atoms): from 13 s to 24 s (both of those: 144 k-points, light settings) on 4 vCPUs (Intel Xeon), summing to 55 s.", "r²SCAN single point, 8 runs (spin-polarised, light settings): from 7 s to 32 s (both of those: 10 atoms, 144 k-points) on 16 vCPUs, summing to 2.0 min.", "r²SCAN relaxation, 3 runs (10 atoms): from 12 s (168 k-points, 6 steps) to 17 s (384 k-points, 5 steps) on 16 vCPUs (AMD EPYC), summing to 41 s.", "r²SCAN single point with band energies (10 atoms, 196 k-points, bands at 265 k-points): 13 s on 16 vCPUs (AMD EPYC).", "r²SCAN single point with density of states (10 atoms, 96 k-points, 768-point k-mesh for the density of states): 9 s on 16 vCPUs (AMD EPYC).", "r²SCAN+SOC single point with density of states (10 atoms, 96 k-points, 768-point k-mesh for the density of states): 45 s on 16 vCPUs (AMD EPYC).", "Together these used 67 vCPU-minutes."]}}